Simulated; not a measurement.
{"material": "amorphous SiO₂/largely crystalline HfO₂ with an oxide layer of 50% Ba and 50% W", "family": "dipole layers between amorphous silica and largely crystalline hafnia", "design": {"dopant": "Ba", "codopant": "W", "share": 50}, "added_cations_1e14_per_cm2": {"Ba": 3.63, "W": 3.63}, "method": "Learned potentials made this structure. NEP89 quenched the two films, and PET-MAD relaxed them, and then, with every mass set to 25 u, melted the middle of the stack at 5000 K, held it at 3200 K for 4.5 ps, cooled it to 1400 K in 9 ps and then to 100 K, and relaxed it. r²SCAN at 500 eV (PAW, Γ point, dipole correction) then relaxed it for up to 12 steps, towards 0.12 eV/Å. Atoms tagged 0 stayed where the potentials put them, and those tagged 2 moved as one body. The undoped stacks' and crystalline oxides' values were calculated beforehand in the DFT code, with the same PAW files. A threshold shift is the vacuum step of a blank, which is the same stack with a layer of HfO₂, less this stack's.", "check_against_measurements": "This method missed its check: for six elements, differences between mean shifts were 0.32 V off, where 0.25 was allowed and predicting no change gives 0.44. That supports a large change's direction, and not its size. The other quantities are unchecked. No measured shift was compared for Ba. No measured shift was compared for W.", "limits": "There is no silicon channel, gate metal or fixed charge, and the layer was put at the interface by hand. The potentials have no explicit long-range electrostatics. PET-MAD's energies favour large dipoles more than r²SCAN's do, so it probably exaggerates differences between layers. The slab's free faces can set its gap. The melt's height is fixed by an assumed volume for each oxide, which the added thickness mostly repeats.", "note": "This is one small glass. Its step scatters from glass to glass by 0.6 to 1.2 V, depending on the layer, so only the mean of many is a prediction. A state's shares are as the DFT code divides it among the atoms, and another division would give other shares.", "zero_of_the_shifts": "The blank only adds HfO₂ to HfO₂, which should shift nothing, yet its vacuum step lies 0.26 ± 0.05 V from that of the stack with no layer, for an unknown cause. So the zero of these shifts is unsure by about that much, and those from the blank were mostly more negative than the measured ones.", "threshold_shift_of_all_cells_V": {"mean": -0.804, "standard_error": 0.086, "cells": 128, "mean_from_the_stack_with_no_layer": -0.54}, "r2SCAN": {"vacuum_step_hafnia_less_silica_eV": -0.218, "slab_gap_eV": 3.399, "highest_filled_state_shares": {"O": 0.94, "Si": 0.0, "Hf": 0.06, "W": 0.0, "Ba": 0.0}, "lowest_empty_state_shares": {"O": 0.42, "Si": 0.0, "Hf": 0.08, "W": 0.47, "Ba": 0.03}, "threshold_shift_V": -0.885, "largest_force_left_eV_per_angstrom": 0.114, "dopants": {"Ba": {"effective_coordination_number": 6.11, "oxygen_bond_angstrom": 2.752, "share_of_its_oxygens_on_Si": 0.09, "share_of_its_oxygens_on_Hf": 0.52}, "W": {"effective_coordination_number": 4.17, "oxygen_bond_angstrom": 1.809, "share_of_its_oxygens_on_Si": 0.06, "share_of_its_oxygens_on_Hf": 0.44}}, "Si_O_Si_bridges": 47, "oxygens_on_one_Si": 2, "O_O_bonds": 0}, "structure_from_the_learned_potentials": {"cell_angstrom": [10.5, 10.5, 30.0], "elements": "O Si O Si O O Si Si O Si O Si O O O O Si O O O O Si Si O O O Si O O O O O Si O O O O Si O O O O Si O O Si Si Si O O O Si O O Si O O O O O O Si Si O O O O O Si Si Si Si O O O O O Hf O Hf O Hf O O O O Hf O O O Hf O O O Hf Hf O O O O O Hf O O O Hf O O O O O Hf Hf Hf Hf Hf Hf O O Hf O O O O Hf Hf O Hf O O Hf O Hf O O O O Hf Hf Hf O O O O O O O O O O O O O W O W Ba Ba W O Ba O O O W O O Ba", "tags": "110001111000001110101000011001101010100010010100000011001001111111111100121211121111221212211211111221221222122112122122212212122222111122121211111111111111111111111111", "positions_angstrom": [[2.677, 10.203, 12.635], [6.933, 2.217, 11.118], [5.775, 4.204, 5.448], [0.482, 7.724, 6.091], [7.397, 4.171, 7.458], [2.755, 3.754, 9.885], [5.68, 10.228, 10.917], [2.381, 8.517, 12.451], [6.86, 3.498, 12.093], [7.151, 4.893, 6.011], [1.87, 5.605, 8.327], [2.647, 4.184, 8.337], [4.549, 8.046, 6.349], [10.038, 4.964, 7.323], [7.005, 2.602, 9.553], [6.97, 5.298, 10.299], [6.264, 6.62, 9.723], [0.224, 9.252, 5.547], [7.496, 7.691, 9.671], [6.677, 8.81, 7.462], [5.612, 1.299, 11.328], [1.114, 0.074, 6.0], [10.056, 5.0, 5.692], [2.691, 8.866, 8.252], [0.391, 0.531, 7.368], [1.124, 4.728, 11.823], [2.563, 3.97, 11.48], [0.072, 7.45, 7.667], [1.223, 1.496, 5.218], [10.195, 5.808, 9.855], [0.428, 1.152, 12.0], [8.544, 4.627, 5.187], [2.87, 9.45, 9.762], [0.797, 4.043, 5.211], [2.646, 2.43, 12.07], [3.434, 2.932, 5.502], [6.927, 10.137, 9.875], [5.918, 7.465, 6.98], [4.088, 4.281, 7.601], [10.306, 6.548, 5.209], [3.693, 7.524, 12.823], [8.363, 1.619, 7.553], [0.286, 5.98, 8.347], [9.751, 3.326, 10.806], [2.669, 10.062, 6.053], [7.219, 5.046, 11.879], [9.507, 0.617, 8.175], [7.537, 9.067, 8.808], [5.611, 6.534, 8.272], [2.092, 7.518, 6.039], [8.942, 9.605, 8.28], [4.738, 3.371, 6.405], [8.255, 1.397, 11.637], [9.924, 1.077, 9.635], [7.131, 2.637, 7.942], [1.788, 3.089, 7.465], [0.711, 8.211, 18.938], [5.706, 2.26, 7.175], [6.842, 6.506, 6.043], [6.136, 5.971, 12.715], [4.453, 9.649, 10.073], [9.738, 1.723, 11.068], [4.589, 6.352, 12.135], [4.998, 6.949, 10.677], [3.737, 4.956, 12.028], [2.236, 8.382, 10.807], [5.846, 9.489, 12.382], [2.242, 0.425, 10.166], [2.035, 0.929, 11.726], [10.132, 4.843, 11.158], [1.808, 2.898, 5.827], [3.081, 8.616, 6.687], [3.794, 0.327, 19.076], [2.087, 9.054, 24.809], [9.088, 5.486, 21.178], [5.587, 9.052, 24.805], [5.515, 0.252, 21.155], [0.324, 6.99, 20.684], [7.293, 6.257, 15.581], [3.838, 2.655, 24.371], [3.678, 3.012, 19.029], [3.809, 1.688, 20.681], [0.334, 3.002, 19.052], [5.433, 3.423, 17.084], [3.84, 4.124, 22.98], [7.339, 4.123, 22.989], [5.393, 4.197, 19.159], [2.096, 6.611, 24.753], [2.151, 8.005, 21.029], [0.337, 4.127, 22.992], [7.337, 2.65, 24.376], [9.681, 0.283, 16.761], [5.517, 2.795, 20.753], [9.087, 6.61, 24.76], [3.942, 6.854, 20.635], [0.212, 1.542, 20.623], [0.382, 5.562, 19.256], [6.435, 8.721, 17.801], [2.027, 2.73, 20.941], [2.091, 3.803, 24.801], [7.341, 1.398, 22.79], [5.543, 9.663, 19.354], [3.846, 6.652, 22.795], [0.33, 1.401, 22.794], [3.812, 8.284, 19.052], [5.59, 5.242, 23.277], [0.335, 9.373, 22.995], [7.34, 6.651, 22.798], [7.335, 3.42, 19.119], [3.836, 9.372, 22.988], [9.085, 3.802, 24.809], [9.18, 4.304, 19.421], [2.008, 4.235, 19.554], [3.839, 7.904, 24.382], [2.223, 9.443, 19.645], [0.337, 7.906, 24.389], [9.087, 5.243, 23.285], [2.08, 0.24, 21.16], [5.589, 1.359, 24.741], [7.338, 7.903, 24.385], [3.836, 1.398, 22.789], [9.065, 0.399, 21.13], [7.34, 9.37, 22.991], [5.589, 6.608, 24.755], [7.494, 7.184, 17.355], [0.336, 2.655, 24.379], [8.053, 6.196, 18.982], [5.588, 10.486, 23.272], [0.339, 6.653, 22.803], [9.085, 9.054, 24.813], [2.086, 10.49, 23.278], [5.585, 3.8, 24.802], [7.544, 6.981, 20.791], [5.825, 8.074, 20.604], [9.265, 4.181, 17.217], [9.14, 8.073, 20.789], [2.086, 1.363, 24.746], [9.086, 10.49, 23.279], [7.342, 1.717, 20.646], [2.09, 5.243, 23.279], [3.687, 5.554, 19.123], [9.084, 1.36, 24.752], [9.366, 8.097, 16.963], [5.634, 5.521, 20.933], [1.995, 4.434, 17.314], [4.887, 8.494, 15.101], [5.362, 0.741, 14.99], [6.933, 0.631, 19.016], [0.403, 5.551, 15.3], [9.101, 2.837, 20.837], [8.855, 5.387, 12.131], [1.555, 9.32, 16.604], [4.536, 5.178, 15.064], [0.41, 4.209, 16.435], [2.152, 5.494, 21.169], [6.041, 4.793, 15.88], [7.57, 1.687, 16.679], [9.466, 7.426, 14.129], [5.843, 9.687, 14.275], [0.633, 0.186, 18.946], [3.24, 6.955, 16.696], [5.908, 5.783, 17.618], [1.125, 8.103, 13.288], [7.025, 3.64, 14.987], [0.048, 9.448, 17.503], [7.506, 9.429, 14.761], [0.726, 2.718, 15.578], [3.259, 1.958, 16.558]]}, "structure_after_r2SCAN": {"cell_angstrom": [10.5, 10.5, 30.0], "elements": "O Si O Si O O Si Si O Si O Si O O O O Si O O O O Si Si O O O Si O O O O O Si O O O O Si O O O O Si O O Si Si Si O O O Si O O Si O O O O O O Si Si O O O O O Si Si Si Si O O O O O Hf O Hf O Hf O O O O Hf O O O Hf O O O Hf Hf O O O O O Hf O O O Hf O O O O O Hf Hf Hf Hf Hf Hf O O Hf O O O O Hf Hf O Hf O O Hf O Hf O O O O Hf Hf Hf O O O O O O O O O O O O O W O W Ba Ba W O Ba O O O W O O Ba", "tags": "110001111000001110101000011001101010100010010100000011001001111111111100121211121111221212211211111221221222122112122122212212122222111122121211111111111111111111111111", "positions_angstrom": [[2.767, 10.213, 12.586], [6.953, 2.205, 11.111], [5.775, 4.204, 5.448], [0.482, 7.724, 6.091], [7.397, 4.171, 7.458], [2.78, 3.762, 9.879], [5.706, 10.228, 10.898], [2.486, 8.529, 12.437], [6.87, 3.498, 12.059], [7.151, 4.893, 6.011], [1.87, 5.605, 8.327], [2.647, 4.184, 8.337], [4.549, 8.046, 6.349], [10.038, 4.964, 7.323], [7.021, 2.597, 9.547], [7.027, 5.296, 10.273], [6.278, 6.603, 9.72], [0.224, 9.252, 5.547], [7.492, 7.696, 9.673], [6.677, 8.81, 7.462], [5.629, 1.294, 11.317], [1.114, 0.074, 6.0], [10.056, 5.0, 5.692], [2.691, 8.866, 8.252], [0.391, 0.531, 7.368], [1.154, 4.723, 11.807], [2.593, 3.97, 11.476], [0.072, 7.45, 7.667], [1.223, 1.496, 5.218], [10.2, 5.786, 9.847], [0.458, 1.112, 11.992], [8.544, 4.627, 5.187], [2.901, 9.449, 9.756], [0.797, 4.043, 5.211], [2.665, 2.425, 12.03], [3.434, 2.932, 5.502], [6.948, 10.158, 9.851], [5.918, 7.465, 6.98], [4.088, 4.281, 7.601], [10.306, 6.548, 5.209], [3.784, 7.532, 12.815], [8.363, 1.619, 7.553], [0.286, 5.98, 8.347], [9.803, 3.292, 10.784], [2.669, 10.062, 6.053], [7.264, 5.034, 11.857], [9.507, 0.617, 8.175], [7.537, 9.067, 8.808], [5.611, 6.534, 8.272], [2.092, 7.518, 6.039], [8.942, 9.605, 8.28], [4.738, 3.371, 6.405], [8.278, 1.394, 11.645], [9.931, 1.047, 9.638], [7.131, 2.637, 7.942], [1.788, 3.089, 7.465], [1.077, 8.227, 18.755], [5.706, 2.26, 7.175], [6.842, 6.506, 6.043], [6.194, 5.972, 12.678], [4.488, 9.649, 10.042], [9.765, 1.696, 11.072], [4.637, 6.327, 12.14], [5.002, 6.894, 10.659], [3.768, 4.938, 12.047], [2.304, 8.368, 10.802], [5.923, 9.459, 12.327], [2.259, 0.417, 10.145], [2.069, 0.921, 11.705], [10.163, 4.809, 11.146], [1.808, 2.898, 5.827], [3.081, 8.616, 6.687], [4.131, 0.375, 18.893], [2.446, 9.106, 24.645], [9.451, 5.537, 21.011], [5.946, 9.104, 24.64], [5.855, 0.292, 20.984], [0.683, 7.02, 20.515], [7.533, 6.3, 15.445], [4.197, 2.707, 24.207], [4.027, 3.058, 18.912], [4.152, 1.725, 20.535], [0.677, 3.027, 18.877], [5.752, 3.455, 16.964], [4.199, 4.176, 22.816], [7.698, 4.175, 22.825], [5.739, 4.236, 19.053], [2.455, 6.663, 24.589], [2.5, 8.059, 20.872], [0.696, 4.179, 22.828], [7.696, 2.702, 24.211], [9.949, 0.282, 16.623], [5.863, 2.84, 20.626], [9.446, 6.662, 24.596], [4.294, 6.906, 20.476], [0.555, 1.578, 20.462], [0.721, 5.591, 19.067], [6.787, 8.773, 17.644], [2.364, 2.78, 20.796], [2.45, 3.855, 24.636], [7.7, 1.45, 22.625], [5.88, 9.709, 19.195], [4.205, 6.704, 22.63], [0.689, 1.453, 22.63], [4.159, 8.327, 18.903], [5.949, 5.293, 23.113], [0.694, 9.425, 22.831], [7.699, 6.703, 22.634], [7.673, 3.445, 18.978], [4.195, 9.424, 22.824], [9.444, 3.854, 24.644], [9.511, 4.338, 19.27], [2.351, 4.268, 19.413], [4.198, 7.955, 24.217], [2.564, 9.48, 19.486], [0.696, 7.958, 24.224], [9.446, 5.294, 23.12], [2.438, 0.291, 20.986], [5.948, 1.41, 24.577], [7.697, 7.955, 24.221], [4.195, 1.449, 22.625], [9.418, 0.444, 20.95], [7.699, 9.422, 22.826], [5.948, 6.66, 24.59], [7.796, 7.208, 17.226], [0.695, 2.706, 24.215], [8.379, 6.222, 18.837], [5.947, 10.538, 23.108], [0.698, 6.705, 22.639], [9.444, 9.106, 24.649], [2.445, 10.542, 23.113], [5.944, 3.852, 24.637], [7.911, 7.041, 20.642], [6.186, 8.117, 20.433], [9.563, 4.183, 17.068], [9.508, 8.121, 20.617], [2.445, 1.414, 24.581], [9.445, 10.542, 23.114], [7.691, 1.761, 20.482], [2.45, 5.295, 23.114], [4.015, 5.595, 18.981], [9.443, 1.411, 24.588], [9.679, 8.088, 16.824], [5.98, 5.566, 20.772], [2.34, 4.398, 17.178], [5.101, 8.452, 15.058], [5.605, 0.702, 14.947], [7.263, 0.68, 18.849], [0.733, 5.552, 15.204], [9.455, 2.886, 20.685], [8.897, 5.345, 12.113], [1.835, 9.366, 16.39], [4.768, 5.231, 14.98], [0.729, 4.2, 16.326], [2.479, 5.554, 21.002], [6.29, 4.834, 15.762], [7.874, 1.743, 16.519], [9.628, 7.393, 14.078], [6.042, 9.647, 14.223], [0.97, 0.204, 18.771], [3.427, 6.949, 16.619], [6.223, 5.807, 17.498], [1.244, 8.132, 13.28], [7.262, 3.709, 14.817], [0.358, 9.467, 17.338], [7.724, 9.369, 14.622], [1.014, 2.73, 15.43], [3.542, 1.908, 16.569]]}, "run_times": ["melt and quench of 2 cells with the learned potential PET-MAD, 64 runs (168 atoms): 2,217 to 6,016 s each on 4 vCPUs (AMD EPYC, Intel Xeon).", "r²SCAN relaxation, 128 runs (168 atoms): 144 to 1,282 s each on 16 vCPUs (AMD EPYC, Intel Xeon).", "HSE06 single point, 4 runs (168 atoms): 447 to 1,241 s each on 16 vCPUs (AMD EPYC, Intel Xeon)."]}